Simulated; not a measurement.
{"formula": "Sc5Ti3N8", "space_group": "R-3m", "property": "electric field gradients and quadrupole couplings", "method": {"name": "r²SCAN", "program": "dft", "known_error": "In our tests on 74 crystals, 83 quadrupole couplings of various elements lay typically 10% from the measured ones, and within 25% four times in five, though small ones can be far off."}, "notes": ["The gradients are for atoms at rest. Vzz is the tensor's principal value of largest size. A coupling is the size of eQVzz/h, for the isotope's tabulated quadrupole moment Q (Stone, IAEA, INDC(NDS)-0833, 2021). A site's number counts its element's sites in the structure's order."], "caution": "Some of these results are doubtful; see the notes after them.", "values": {"sites": {"Sc1": {"Vzz_1e21_V_per_m2": 0.23, "asymmetry": 0.0, "Vzz_axis": "along c", "isotope": "45Sc", "quadrupole_coupling_size_MHz": 1.25, "highest_NQR_line_MHz": 0.267}, "Sc2": {"Vzz_1e21_V_per_m2": -0.34, "asymmetry": 0.0, "Vzz_axis": "along c", "isotope": "45Sc", "quadrupole_coupling_size_MHz": 1.81, "highest_NQR_line_MHz": 0.388}, "Sc3": {"Vzz_1e21_V_per_m2": -0.21, "asymmetry": 0.77, "Vzz_axis": "at 47° to its shortest bond (to N)", "isotope": "45Sc", "quadrupole_coupling_size_MHz": 1.12, "highest_NQR_line_MHz": 0.225}, "Ti": {"Vzz_1e21_V_per_m2": 0.49, "asymmetry": 0.44, "isotope": "49Ti", "quadrupole_coupling_size_MHz": 2.91, "highest_NQR_line_MHz": 0.611}, "N1": {"Vzz_1e21_V_per_m2": -0.1, "asymmetry": 0.0, "isotope": "14N", "quadrupole_coupling_size_MHz": 0.05, "highest_NQR_line_MHz": 0.038}, "N2": {"Vzz_1e21_V_per_m2": -0.81, "asymmetry": 0.15, "isotope": "14N", "quadrupole_coupling_size_MHz": 0.401, "highest_NQR_line_MHz": 0.316}}}, "structure": {"cell": {"a": 6.193, "c": 15.229}, "sites": [["Sc", "3a", 0, 0, 0], ["Sc", "3b", 0, 0, 0.5], ["Sc", "9d", 0.5, 0, 0.5], ["Ti", "9e", 0.5, 0, 0], ["N", "6c", 0, 0, 0.2545], ["N", "18h", 0.1632, 0.8368, 0.5868]], "relaxed_in": "r²SCAN", "starting_structure": "a calculated one from the Alexandria database"}, "ground_state": {"method": "r²SCAN", "program": "dft", "energy_above_hull_meV_per_atom": 4, "magnetic_order": "none"}, "notes_on_the_results": {"notes": ["At Sc3, a coarser mesh of k-points changes the gradient by 10%.", "At Ti, N1 and N2, a coarser mesh of k-points may change the gradient by up to a quarter, or by 0.04 × 10²¹ V/m² where it is small."]}, "run_times": {"this_property": ["r²SCAN single point with electric field gradients (16 atoms, 11×11×11 k-mesh): 8 s on 16 vCPUs (AMD EPYC).", "r²SCAN single point with electric field gradients (16 atoms, 8×8×8 k-mesh): 12 s on 4 vCPUs (AMD EPYC).", "Together these used 2.9 vCPU-minutes."]}}